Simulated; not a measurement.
{"formula": "YB", "space_group": "Pnma", "property": "Bader charges", "method": {"name": "r²SCAN, with Bader's analysis of the density", "program": "our DFT code", "known_error": "In our tests on over 100 crystals, our DFT code's and VASP's mean charges of an element differed by 0.01 e in the median, and by about 0.3 e at most, in perchlorates, where our DFT code's match a calculation with all the electrons."}, "notes": ["Sites are numbered by element in the order of the structure's list, and are given only where an element's atoms differ by 0.05 e or more.", "A Bader charge is not an oxidation state: in a salt it's usually smaller, and in an alloy it also counts how the atoms share the space.", "Our own script averages the atoms' charges, and gives any maximum of the density on a bond between two like atoms of a non-metal or metalloid to those atoms.", "Electrons between the atoms, as in an electride, count as an atom's unless the density has a maximum there."], "caution": "The crystal's structure or ground state is in some doubt; see the notes after the results.", "values": {"mean_charges_e": {"Y": 1.3, "B": -1.3}, "charges_of_unlike_sites_e": {"Y1": 1.23, "Y2": 1.37}, "mean_basin_volumes_Å3": {"Y": 20.1, "B": 16.6}}, "structure": {"cell": {"a": 7.482, "b": 5.824, "c": 6.731}, "sites": [["Y", "4c", 0.0944, 0.25, 0.1944], ["Y", "4c", 0.1972, 0.25, 0.6965], ["B", "8d", 0.0812, 0.6027, 0.4923]], "relaxed_in": "r²SCAN", "starting_structure": "a calculated one from the Alexandria database"}, "ground_state": {"method": "r²SCAN", "program": "our DFT code", "energy_above_hull_meV_per_atom": 52, "magnetic_order": "antiferromagnetic"}, "notes_on_the_results": {"notes": ["The remaining notes are on the crystal's structure and ground state.", "Another structure of this formula, one from Alexandria in space group Cmcm, lies 34 meV per atom below the crystal.", "Only some starts reach its moments, and DFT often gives such a metal moments that the real one lacks, so this one's may not be real."]}, "run_times": {"this_property": ["Our DFT code, r²SCAN single point with Bader charges, 2 runs (16 atoms, 300 k-points, spin-polarised): 79 s to 1.7 min each on 16 vCPUs (AMD EPYC)."]}}